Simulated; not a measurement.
{"formula": "TiTa2S4", "space_group": "C2/m", "property": "relaxed structure and formation energy", "method": {"name": "r²SCAN", "program": "dft", "known_error": "On compounds other than oxides and halides in our tests, it missed measured formation enthalpies by 0.06 eV per atom and volumes by 1.6% on average. Its competing phases and elements may have used any of our builds. Put on one zero, their energies agreed within 0.13 meV per atom in nine of ten, but about one magnetic run in fifty ended in another state."}, "notes": ["A learned potential took the relaxation's first steps, and DFT finished it. No distortion of lower symmetry was looked for, except any that an order of spins or orbitals brings, so the crystal may be unstable against one.", "The values with spin–orbit coupling rest on a further run, with no atom moved and the spins started along c. All the others leave it out.", "The hull is built from a list of measured and predicted phases of these elements, in the same method. Most of those were relaxed by a learned potential and then loosely by DFT, which in a few left the potential's cell as it was.", "In our tests the cohesive energies of 22 transition metals missed by 0.4 eV per atom on average, and a compound carries its elements' errors in proportion.", "The states at the Fermi level are averaged over about 0.1 eV.", "A label such as S1 counts that element's sites, in the structure's order.", "The formation energy is relative to ω-Ti (lower in r²SCAN than its usual form), bcc Ta and orthorhombic S₈.", "Our list of phases has no other structure of this formula, so none was compared.", "Without a U, r²SCAN can turn an insulating sulfide or selenide with moments into a metal, as r²SCAN did GaV₄S₈ in our tests, though most such metals had no gap in HSE06 either.", "r²SCAN can give a metal moments that are too large, or that the real one lacks, and can choose the wrong order."], "caution": "Some of these results are doubtful; see the notes after them.", "values": {"formation_energy_eV_per_atom": -1.323, "energy_above_hull_meV_per_atom": 73, "cohesive_energy_eV_per_atom": 5.95, "band_gap_eV": 0.0, "states_at_fermi_level_per_eV_per_atom": 0.42, "unenhanced_sommerfeld_coefficient_mJ_per_K2_per_mol_of_atoms": 1.0, "density_g_per_cm3": 7.3, "volume_Å3_per_atom": 17.48, "magnetic_order": "antiferromagnetic", "kind_of_order_is_decided_in_this_method": false, "net_moment_μB_per_formula_unit": 0.0, "formation_energy_with_spin_orbit_eV_per_atom": -1.319, "band_gap_with_spin_orbit_eV": 0.0, "states_at_fermi_level_with_spin_orbit_per_eV_per_atom": 0.42, "dimensions_of_bonding": 3, "is_polar": false, "nearest_neighbours_Å": {"Ta–S": 2.45, "Ti–S": 2.46}, "neighbours": {"Ti": "6 S (2 at 2.46 and 4 at 2.54 Å), 2 Ta at 3.17 Å and 2 Ti at 3.34 Å [TiS₆ octahedron, angles 82 to 98°]", "Ta": "6 S at 2.45 to 2.66 Å, 4 Ta (2 at 2.86 and 2 at 3.34 Å) and 1 Ti at 3.17 Å [TaS₆ octahedron, angles 78 to 109°]", "S1": "3 Ta (2 at 2.45 and 1 at 2.46 Å) and 1 Ti at 2.46 Å", "S2": "2 Ti at 2.54 Å and 3 Ta (2 at 2.60 and 1 at 2.66 Å)"}, "lowest_mixture_of_other_formulas": [{"formula": "TiTa3S6", "space_group": "P6_322", "share_of_atoms": 0.794, "formation_energy_eV_per_atom": -1.408, "structure_is_by_analogy": true}, {"formula": "TiS", "space_group": "P-6m2", "share_of_atoms": 0.127, "formation_energy_eV_per_atom": -1.651, "structure_is_from": "the Materials Project"}, {"formula": "Ta3S2", "space_group": "Aem2", "share_of_atoms": 0.079, "formation_energy_eV_per_atom": -0.88, "structure_is_from": "the Materials Project"}], "energy_above_that_mixture_meV_per_atom": 73}, "structure": {"cell": {"a": 13.35, "b": 3.343, "c": 6.029, "beta": 114.57}, "sites": [["Ti", "2a", 0, 0, 0], ["Ta", "4i", 0.2581, 0, 0.316], ["S", "4i", 0.1059, 0, 0.4451], ["S", "4i", 0.361, 0, 0.0203]], "relaxed_in": "r²SCAN", "before_relaxation": {"source": "a guess, made by putting other elements into a known structure and scaling its cell", "space_group": "C2/m", "cell": {"a": 13.126, "b": 3.229, "c": 5.939, "beta": 114.6}, "sites": [["Ti", "2a", 0, 0, 0], ["Ta", "4i", 0.2558, 0, 0.3221], ["S", "4i", 0.1016, 0, 0.4466], ["S", "4i", 0.3608, 0, 0.0242]]}}, "notes_on_the_results": {"notes": ["Through its 6 S, Ti shares faces with 2 Ta, edges with 2 Ti, and corners with 12 Ta. Through its 6 S, Ta shares a face with 1 Ti, edges with 6 Ta, and corners with 6 Ti.", "The magnetic order is undecided, since the lowest states are too close to rank with confidence.", "In its magnetic order, a distortion shifts atoms by up to 0.09 Å, which is averaged out in the structure that is given. Before that averaging, Ti has 6 S at 2.46 to 2.58 Å."]}, "run_times": {"relaxation_and_ground_state": ["The learned potential PET-MAD, first guess at the structure, which DFT may not use (7 atoms): 11 s on 4 vCPUs (AMD EPYC).", "r²SCAN single point, 4 runs (7 atoms): from 7 s (288 k-points, light settings) to 14 s (288 k-points, spin-polarised, light settings) on 4 vCPUs (AMD EPYC), summing to 42 s.", "r²SCAN single point, 14 runs (spin-polarised): from 7 s (14 atoms, 144 k-points, light settings) to 74 s (28 atoms, 240 k-points) on 16 vCPUs (AMD EPYC), summing to 4.8 min.", "r²SCAN relaxation, 2 runs (spin-polarised, 7 steps): 19 s (7 atoms, 384 k-points) and 62 s (28 atoms, 90 k-points) on 16 vCPUs (AMD EPYC).", "r²SCAN single point with band energies (28 atoms, 240 k-points, bands at 280 k-points, spin-polarised): 2.8 min on 16 vCPUs (AMD EPYC).", "r²SCAN single point with density of states (28 atoms, 48 k-points, 384-point k-mesh for the density of states, spin-polarised): 53 s on 16 vCPUs (AMD EPYC).", "r²SCAN+SOC single point with density of states (28 atoms, 48 k-points, 384-point k-mesh for the density of states): 2.6 min on 16 vCPUs (AMD EPYC).", "Together these used 3.4 vCPU-hours."]}}